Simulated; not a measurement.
{"fragment": "CH2N(CH2)CH2", "formula": "C3H6N", "face": "Pt(111)", "about": "Part of a network of reactions for the thermal atomic layer deposition of Pt on itself. The slab was cut from the crystal at rev-vdW-DF2's lattice (a = 3.954 Å), and is 6.8 Å thick, with its lowest 50% of atoms held. In rev-vdW-DF2's tests of this slab with Cl, CO and an adatom, a finer k-mesh than the energies' moved an energy of adsorption by up to 0.02 eV (1.5%), a wider cell (where the site was the same) by 0.03 eV (1.7%), and more held layers by 0.04 eV (2.7%), where the percentages are of those energies' mean size.", "method": "Plane-wave PAW DFT. rev-vdW-DF2 made the structures and vibrations, from starts that learned potentials proposed, and r²SCAN+rVV10, optB88-vdW and RPBE are single points on those structures. optB88-vdW is close kin to rev-vdW-DF2, so their agreement shows little, and RPBE has no dispersion, so it binds large fragments too weakly. A star marks what is adsorbed. Each fragment is alone in its cell on a clean face, where a film that grows is crowded and rough. Energies are electronic, with no zero-point energy unless they say so. The slab is Pt76, with its lowest 38 atoms held, in a cell of 1.29 nm² by 22.5 Å, with a dipole correction. Its k-mesh is 2×2 shifted for structures and 3×3 shifted for energies, which are extrapolated from a Gaussian smearing of 0.2 eV. Each energy had a search for lower electronic states. rev-vdW-DF2's also tested for a magnet, and the other methods have spin only where it found one. Free molecules and solids were relaxed in rev-vdW-DF2 too, in cells and meshes of their own, and each method has one cutoff for them and the slab. Atoms count as bonded within 1.22 times the sum of their covalent radii plus 0.1 Å, and hollows of different stacking aren't told apart. Wavenumbers are with the slab held still, so by the reduced mass the stretch of a bond to one of its atoms is too low, by up to about half where that atom is much the lighter.", "search": "The learned potential PET-MAD relaxed 112 starts, which were made by docking it at random sites. It then tried 64 changes to the lowest. Another learned potential relaxed 144 more starts. DFT relaxed 2 of the proposed structures.", "known_errors": ["Against 9 binding energies of H, O and small molecules on Ru, Rh and Ir, derived from measurements, the mean absolute error was 0.33 eV (29% of the mean size) in rev-vdW-DF2, 0.49 (43%) in r²SCAN+rVV10, 0.33 (29%) in optB88-vdW and 0.29 (25%) in RPBE. In rev-vdW-DF2, all of them were too strong. RPBE's error is mostly that of NH₃ and two alkanes, which it binds too weakly or not at all. In rev-vdW-DF2, 7 differences between them of over 0.2 eV (0.61 on average) were 25% off, and 100% had the right sign. So rev-vdW-DF2 missed our pass mark (0.2 eV and 25%, with differences under 50% off and 85% right in sign). Trends between faces are barely tested. No measured case had a halogen, a precursor or a large ligand, or was on Mo or a compound.", "A random 75 early fragments were searched again, about three times as hard and from another seed. In rev-vdW-DF2 that found a state over 0.1 eV lower (3% of a mean formation energy) in 6 of them, by at most 0.8 eV. The larger ones among them had had about 50 to 65 starts on PET-MAD, where later ones have 112."], "first_starts_that_became_something_else_on_PET-MAD": {"cyclo[CH2CH2N(CH2)]*": 10}, "formation_energy_eV": {"reaction": "3 CH4(g) + NH3(g) → CH2N(CH2)CH2* + 4.5 H2(g)", "rev-vdW-DF2": 1.96, "r²SCAN+rVV10": 2.08, "optB88-vdW": 1.95, "RPBE": 3.74, "range": "1.79 eV, 74% of their mean size (0.13 eV without RPBE)", "signs": "agree"}, "in_rev-vdW-DF2": {"bonded": "C to 1 Pt (×3)", "bonds_to_the_slab_Å": {"C1–Pt(s)": [2.11], "C5–Pt(s)": [2.11], "C8–Pt(s)": [2.11]}, "own_bonds_Å": {"C1–N4": 1.42, "N4–C5": 1.42, "N4–C8": 1.42}, "bader_charge_e": 0.22, "bader_charges_e": {"C1": 0.31, "N4": -1.04, "C5": 0.31, "C8": 0.31}, "work_function_eV": {"clean": 5.95, "with_it": 5.05}, "d_band_centre_of_the_bonded_atoms_when_clean_eV": -2.18, "largest_move_of_a_slab_atom_Å": 0.14, "wavenumbers_cm-1": "132 138 141 370 442 444 450 451 581 731 785 786 850 937 938 1093 1095 1103 1103 1310 1311 1413 1414 1452 2983 2984 2988 3063 3066 3066", "structure_Å": "C1 0.00 0.00 2.22; H2 1.01 0.17 2.60; H3 -0.45 -0.92 2.61; N4 -0.83 1.13 2.45; C5 -0.27 2.41 2.22; H6 -0.92 3.20 2.60; H7 0.75 2.48 2.60; C8 -2.22 0.97 2.22; H9 -2.59 0.01 2.61; H10 -2.79 1.82 2.60; Pt(s) 0.16 -0.23 0.13; Pt(s) -0.17 2.66 0.12; Pt(s) -2.50 0.93 0.13"}, "run_times": ["a search for a fragment's poses with the learned potential PET-MAD (86 atoms): 717 s on 16 vCPUs (Intel Xeon).", "relaxations with a learned potential, and not DFT (86 atoms): 18 s on one shared H100.", "rev-vdW-DF2 relaxation of a slab, 3 runs (76 to 86 atoms): 85 to 268 s each on 16 vCPUs (Intel Xeon).", "rev-vdW-DF2 single point on a slab, with a search for lower electronic states, 3 runs (76 to 86 atoms): 46 to 705 s each on 16 vCPUs (AMD EPYC, Intel Xeon).", "r²SCAN+rVV10 single point on a slab, with a search for lower electronic states, 2 runs (76 to 86 atoms): 208 to 297 s each on 16 vCPUs (AMD EPYC, Intel Xeon).", "optB88-vdW single point on a slab, with a search for lower electronic states, 2 runs (76 to 86 atoms): 71 to 83 s each on 16 vCPUs (AMD EPYC).", "RPBE single point on a slab, with a search for lower electronic states, 2 runs (76 to 86 atoms): 78 to 108 s each on 16 vCPUs (AMD EPYC, Intel Xeon).", "rev-vdW-DF2 force constants of an adsorbate by finite differences in the DFT code, 2 runs (86 atoms): 631 to 1,304 s each on 16 vCPUs (AMD EPYC)."]}